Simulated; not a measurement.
{"formula": "Ca2MgIn8", "space_group": "P4/mmm", "property": "electric field gradients and quadrupole couplings", "method": {"name": "r²SCAN", "program": "dft", "known_error": "In our tests on 74 crystals, 83 quadrupole couplings of various elements lay typically 10% from the measured ones, and within 25% four times in five, though small ones can be far off."}, "notes": ["The gradients are for atoms at rest. Vzz is the tensor's principal value of largest size. A coupling is the size of eQVzz/h, for the isotope's tabulated quadrupole moment Q (Stone, IAEA, INDC(NDS)-0833, 2021). A site's number counts its element's sites in the structure's order.", "Spin–orbit coupling is left out, which can move the gradients at and beside In. In our tests it moved some heavy elements' by next to nothing, and Bi's in Bi₂Se₃ by over half."], "caution": "Some of these results are doubtful; see the notes after them.", "values": {"sites": {"Ca": {"Vzz_1e21_V_per_m2": -0.45, "asymmetry": 0.0, "isotope": "43Ca", "quadrupole_coupling_size_MHz": 0.442, "highest_NQR_line_MHz": 0.095}, "Mg": {"Vzz_1e21_V_per_m2": -0.21, "asymmetry": 0.0, "isotope": "25Mg", "quadrupole_coupling_size_MHz": 1.02, "highest_NQR_line_MHz": 0.305}, "In1": {"Vzz_1e21_V_per_m2": 7.25, "asymmetry": 0.81, "Vzz_axis": "at right angles to c", "isotope": "115In", "quadrupole_coupling_size_MHz": 135, "highest_NQR_line_MHz": 21.3}, "In2": {"Vzz_1e21_V_per_m2": 7.28, "asymmetry": 0.0, "Vzz_axis": "along c", "isotope": "115In", "quadrupole_coupling_size_MHz": 136, "highest_NQR_line_MHz": 22.6}, "In3": {"Vzz_1e21_V_per_m2": 8.9, "asymmetry": 0.46, "Vzz_axis": "at right angles to c", "isotope": "115In", "quadrupole_coupling_size_MHz": 166, "highest_NQR_line_MHz": 27.2}}}, "structure": {"cell": {"a": 4.871, "c": 12.107}, "sites": [["Ca", "2g", 0, 0, 0.316], ["Mg", "1a", 0, 0, 0], ["In", "2e", 0, 0.5, 0.5], ["In", "2h", 0.5, 0.5, 0.3096], ["In", "4i", 0, 0.5, 0.1356]], "relaxed_in": "r²SCAN", "starting_structure": "a calculated one from the Alexandria database"}, "ground_state": {"method": "r²SCAN", "program": "dft", "energy_above_hull_meV_per_atom": 51, "magnetic_order": "none"}, "notes_on_the_results": {"notes": ["At In2, a coarser mesh of k-points changes the gradient by 6%.", "At In3, a coarser mesh of k-points changes the gradient by 7%.", "By Löwdin's projections, In1's p orbital along the axis of Vzz holds 0.55 electrons, and the two across it 0.70 each on average; In2's p orbital along the axis of Vzz holds 0.58 electrons, and the two across it 0.71 each on average; In3's p orbital along the axis of Vzz holds 0.57 electrons, and the two across it 0.78 each on average. These counts move charge from anions to cations, so they compare only between sites with like neighbours, and to about 0.03 electron. In our tests such counts followed large changes of a gradient, but not always those of about 10%.", "At Ca and Mg, a coarser mesh of k-points may change the gradient by up to a quarter, or by 0.04 × 10²¹ V/m² where it is small.", "Where the asymmetry is near 1, Vzz's sign and axis say little."]}, "run_times": {"this_property": ["r²SCAN single point with electric field gradients (11 atoms, 648 k-points): 9 s on 16 vCPUs (AMD EPYC).", "r²SCAN single point with electric field gradients (11 atoms, 294 k-points): 21 s on 4 vCPUs (AMD EPYC).", "r²SCAN single point (11 atoms, 294 k-points): 27 s on 4 vCPUs (AMD EPYC).", "Together these used 5.6 vCPU-minutes."]}}